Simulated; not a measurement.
{"formula": "LaYZnAl", "space_group": "F-43m", "property": "orbital make-up of the electronic states", "method": {"name": "r²SCAN, with Löwdin's projections of the states", "program": "our DFT code", "known_error": "In our tests on 61 crystals, our DFT code and VASP agreed within 0.05 eV on a centre and 1 point on a share nine times in ten, but another choice of orbitals often changes a share by 10 to 60% of itself, and typically moves a centre by 0.1 eV, or by 0.3 for an early metal's d and 0.7 for a metal's p."}, "notes": ["Our DFT code projects the states on free atoms' orbitals, made orthogonal by Löwdin's method, and our own script averages over energy, so counts and shares are approximate.", "A shell's centre is the mean energy of the middle 80% of its filled states, over all its element's atoms, and its marks are the means around their 10% and 90% points. Its count includes its share of the bonds, so a formally empty shell has one too.", "In our tests against measurement (in arXiv:1505.05245 and arXiv:2007.11150), r²SCAN put the d states of Zn and Cd 1.6 to 3.2 eV too high.", "Energies are from the Fermi level, and states are counted down to −12 eV, or −17 for La 5d, Y 4d, Zn 3d and Al 3p. A shell may have gaps between its marks, so its centre is a mean and needn't be a level. Weight in a distant band can pull a mark far out, and the centre too.", "Densities of states are of both spins, and are converged to about 5%, except beside narrow peaks and in dips. Those at the Fermi level are averaged over about 0.1 eV, so beside a steep edge they take in its tail.", "The rest of the states lies in shells that aren't named, such as most elements' outer s, or in no orbital, as between the atoms. Most metals' empty p shells aren't projected on, so their neighbours' counts and shares take in part of that weight.", "The d shells of La and Y are wide enough to take in part of the neighbours' states, so their weight in the filled states and at the Fermi level can be too high.", "The f shell of La is empty in the free atom, so its count is mixed in from other states, and its weight in the filled states and at the Fermi level depends much on the projection."], "structure": {"cell": {"a": 7.4}, "sites": [["La", "4a", 0, 0, 0], ["Y", "4b", 0.5, 0.5, 0.5], ["Zn", "4c", 0.25, 0.25, 0.25], ["Al", "4d", 0.75, 0.75, 0.75]], "relaxed_in": "r²SCAN", "starting_structure": "a calculated one from the Alexandria database"}, "values": {"filled_shells": {"La 5d": {"electrons_per_atom": 2.7, "centre_eV": -1.79, "lower_mark_eV": -4.5, "upper_mark_eV": -0.2}, "La 4f": {"electrons_per_atom": 0.2, "centre_eV": -0.86, "lower_mark_eV": -3.0, "upper_mark_eV": -0.1}, "Y 4d": {"electrons_per_atom": 2.1, "centre_eV": -1.67, "lower_mark_eV": -4.7, "upper_mark_eV": -0.2}, "Zn 3d": {"electrons_per_atom": 10.0, "centre_eV": -7.15, "lower_mark_eV": -7.2, "upper_mark_eV": -7.1}, "Al 3p": {"electrons_per_atom": 2.5, "centre_eV": -1.5, "lower_mark_eV": -5.1, "upper_mark_eV": -0.4}}, "states_at_the_fermi_level_per_eV_per_atom": 0.68, "mean_states_per_eV_per_atom_in_ranges_from_the_fermi_level": {"−1.5 to 0 eV": 0.76, "−0.3 to 0 eV": 0.95, "0 to 0.3 eV": 0.55, "0 to 1.5 eV": 0.8}, "shares_at_the_fermi_level_percent": {"Y 4d": 39, "La 5d": 36, "Al 3p": 7, "La 4f": 4, "the rest": 14}, "states_at_the_fermi_level_per_eV_per_atom_of_its_element": {"La 5d": 0.98, "La 4f": 0.1, "Y 4d": 1.06, "Zn 3d": 0.012, "Al 3p": 0.18}}, "ground_state": {"method": "r²SCAN", "program": "our DFT code", "energy_above_hull_meV_per_atom": 47, "magnetic_order": "none"}, "notes_on_the_results": {"notes": ["Within 1.5 eV of the Fermi level the density of states, per eV and atom and averaged over about 0.1 eV, is highest (1.89) at the upper end of that range. Within 1.5 eV of the Fermi level it is lowest (0.32) at +0.70 eV."]}, "run_times": {"this_property": ["Our DFT code, r²SCAN single point with density of states (4 atoms, 8×8×8 k-mesh, 15×15×15 k-mesh for the density of states): 20 s on 4 vCPUs (AMD EPYC)."]}}